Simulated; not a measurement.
{"formula": "Cs3VF6", "space_group": "P2_1/c", "property": "magnetic ordering temperature, exchange couplings and magnons", "method": {"name": "r²SCAN+U (U = 1 eV on V) fit to collinear orders' energies, with a classical Monte Carlo", "program": "The DFT code and UppASD 6.0.2", "known_error": "On oxides and fluorides with a U it was mostly too low, and came within a quarter of the measured ordering temperature for 7 of 9 in our first test but only 1 of 11 in a second, where it gave 0.1 to 2 times the measured one, and it was far too high for a ferromagnetic iodide."}, "notes": ["These values belong to the calculated collinear order, which may well not be the real one, and another order would have others.", "The couplings are from the energies of collinear orders, with the relaxed crystal held. 13 runs were made, in cells of up to 40 atoms. The k-meshes have 12 to 24 points.", "The remaining notes are on the crystal's structure and ground state.", "In our tests on five chlorides and bromides, the gap in r²SCAN with a U was up to 1.5 eV too narrow. We have tested no fluoride, whose gap may be several eV too narrow.", "r²SCAN+U can choose the wrong magnetic order, or give one to a crystal that really has none."], "caution": "Some of these results are doubtful; see the notes after them.", "values": {"curie_temperature_K": null}, "structure": {"cell": {"a": 6.789, "b": 6.606, "c": 11.457, "beta": 124.44}, "sites": [["Cs", "2a", 0, 0, 0], ["Cs", "4e", 0.2609, 0.017, 0.7547], ["V", "2d", 0.5, 0, 0.5], ["F", "4e", 0.2331, 0.0075, 0.3007], ["F", "4e", 0.325, 0.6913, 0.0391], ["F", "4e", 0.359, 0.225, 0.5393]], "relaxed_in": "r²SCAN+U (U = 1 eV on V)", "starting_structure": "a calculated one from the Alexandria database"}, "ground_state": {"method": "r²SCAN+U", "program": "dft", "energy_above_hull_meV_per_atom": 0, "magnetic_order": "ferromagnetic", "kind_of_order_is_decided_in_this_method": false}, "notes_on_the_results": {"notes": ["The fit is too poor for any of the figures below to be given as a value. Such a misfit comes from couplings of more than two spins, from orbitals that are filled differently in different orders, or from longer couplings than could be fitted.", "They are fitted to E = −Σ J e·e over pairs of unit vectors, so a positive J favours parallel spins. There are 4 couplings, out to 6.8 Å, which take in those of longer bonds. The fit misses the energies by 0.00 meV per spin, where those energies span 0.02 meV per spin. The spins are V 2.0 μB, by the orders' net moments.", "No coupling reaches 0.01 meV, so its spins are as good as free, and there are no values.", "The remaining notes are on the crystal's structure and ground state.", "The magnetic order is undecided, since the lowest states are too close to rank with confidence."]}, "run_times": {"this_property": ["r²SCAN+U single point, 12 runs (spin-polarised): from 16 s (20 atoms, 24 k-points) to 30 s (40 atoms, 18 k-points) on 16 vCPUs (Intel Xeon), summing to 4.8 min.", "r²SCAN+U single point (20 atoms, 24 k-points, spin-polarised): 39 s on 4 vCPUs (Intel Xeon).", "Together these used 79 vCPU-minutes."]}}